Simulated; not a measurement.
{"series": "Scattering at CuAl2(001), ending in Al, under a thin layer or a sheet", "what_changes": "the layer", "about": "These values are gathered from the members' own records, and the series may have further members that aren't given here. A pair of members is compared in the methods that have both. The methods disagree on it if two put it in opposite orders, each by more than any stated margin, and it's otherwise too close to tell if one is within that margin. Signs are counted likewise. A percentage is null where the mean size is within the margin. Agreement between methods doesn't show that they're right.", "quantities": [{"quantity": "drift_lost", "methods_and_checks": ["Plane-wave PAW DFT in the DFT code gave the probabilities with which the face reflects each Bloch state at the Fermi level of a half-infinite crystal into each other one. Boltzmann's equation then gave what that costs a current along the face, with the crystal's own band velocities and one mean free path for all states. Nothing is fitted. Structures were relaxed in r²SCAN (with rVV10 under a sheet), in cells about 1 nm wide, but for steps and ordered layers. A learned potential first relaxed any defects and roughness, and annealed or melted any cover that was laid at random, which may have ordered. All methods share those structures. Faces and their endings were chosen by their geometry, and not by their energies. drift_lost is 0 for a face that keeps every electron's velocity along it, and 1 for a diffuse one, and it passes 1 where electrons are turned back. One minus it is the specularity that gives a thick film the same resistivity under Fuchs' boundary condition on this crystal's own Fermi surface. That isn't the one that the free-electron formula would fit, nor the share that keeps its wavevector. The added resistivity times the thickness is for one such face on a film that is much thicker than the mean free path, and doesn't depend on that path. Both are means over the current's directions in the face, unless one is named. A point defect's cross-section is the rise in drift_lost over the flat bare face's, times the area for each defect. The atoms are frozen. Left out are roughness on scales beyond the cell, any conduction by surface states or by a covering layer itself, collisions while an electron lingers at the face, and a thin film's own quantised bands. This method missed its lab check. The main method differed from 14 measured rises in resistivity of thin single-crystal films, of 6 elemental metals, by a factor of 1.8 on average (all too low), with a guessed roughness or cover and the other face diffuse. In the one magnet it was over fourfold too low. It differed from 12 measured effects of covering or roughening a face by a factor of 2.0 on average, and on differences between one metal's covers did hardly better than predicting none. Nearly all of those measurements are from one laboratory. No compound has a firm check. Earlier calculations of scattering at faces missed too. For adsorbates in eight small cells, a cutoff of 570 eV, a thicker slab and a denser self-consistent mesh each moved drift_lost by at most 1.5%, four times the summed k-points by at most 3% (but one bare face's by 7%), and a deeper and finer relaxation by at most 6%. Cells 1.5 times as wide moved it by at most 3% for four rough faces and by +13% for an oxidised one, and raised four lone adsorbates' cross-sections by 0 to 23%. A smearing of 0.2 eV can itself change a face's reflections. Quantum wave packets, in tight-binding models fitted to DFT, were run on wide unrelaxed films 4 to 10 nm thick, with a lifetime of 15 fs. Their rise over the bulk's resistivity was the following multiple of this model's for the same finite film: 1.07 to 1.4 for rough Cu(111) and Cu(100), 1.4 to 1.6 for rough Rh(111), 1.6 to 2.4 for rough Mo(100), 0.8 to 0.9 for flat Cu(111), 1.2 to 1.3 for flat Rh(111), and 1.6 to 1.9 for flat Mo(100). On flat Cu(100) they gave a rise of 2 to 4%, where this model gives under 0.5%."], "members": [{"member": "flat and bare", "r²SCAN": 0.179, "PBEsol": 0.172, "LAK": 0.18}, {"member": "a thin quenched layer of Al2O3", "note": "Its two samples' drift_lost differs by 0.06.", "r²SCAN": 0.736, "PBEsol": 0.728, "LAK": 0.732}, {"member": "a thin quenched layer of SiO2", "note": "Its two samples' drift_lost differs by 0.08.", "r²SCAN": 0.781, "PBEsol": 0.774, "LAK": 0.779}, {"member": "a thin quenched layer of TiN", "note": "So thin a layer of TiN can crystallise as it cools, and its scattering then hangs on how its count of atoms fits the cell. Here each sample formed planes, of 2+29+31+2 or 1+31+32 atoms. Sample 1 of the layer is at least partly crystalline: in its most ordered slice of 16 heavy atoms, the strongest Bragg peak off the normal is 0.99 of the way from that of random places to a lattice's. Sample 2 of the layer is at least partly crystalline: in its most ordered slice of 16 heavy atoms, the strongest Bragg peak off the normal is 1.00 of the way from that of random places to a lattice's. Its two samples' drift_lost differs by 0.12.", "r²SCAN": 0.656, "PBEsol": 0.661, "LAK": 0.653}], "agreement": {"margin": 0.02, "all methods": {"on_each_member's_sign": {"agree": 4, "disagree": 0}, "on_each_pair's_order": {"agree": 6, "disagree": 0}}, "PBEsol against r²SCAN": {"on_each_member's_sign": {"agree": 4, "disagree": 0}, "on_each_pair's_order": {"agree": 6, "disagree": 0}, "mean_difference": -0.00425, "mean_absolute_difference_as_percent_of_the_mean_size": 1.1, "mean_absolute_difference_in_changes_between_members_as_percent_of_their_mean_size": 2.1}, "LAK against r²SCAN": {"on_each_member's_sign": {"agree": 4, "disagree": 0}, "on_each_pair's_order": {"agree": 6, "disagree": 0}, "mean_difference": -0.002, "mean_absolute_difference_as_percent_of_the_mean_size": 0.4, "mean_absolute_difference_in_changes_between_members_as_percent_of_their_mean_size": 0.8}}}]}